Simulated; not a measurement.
{"formula": "SrBAsO5", "space_group": "P3_121", "property": "electronic permittivity and Born charges", "method": {"name": "HSE06 perturbation theory, with the ions held, on the structure from r²SCAN", "program": "dft", "known_error": "In our tests of HSE06 on 19 crystals without moments, the electronic permittivity was typically 2% from the measured one, and at worst 35% too low."}, "notes": ["The indices and the reflectance, at normal incidence, hold well below the gap and above the vibrations, and the polarisability is by Clausius and Mossotti's relation. A single permittivity is a mean over directions, and the single index and the reflectance follow from the mean electronic permittivity. The principal indices are listed lowest first, and the birefringence is their spread.", "Tensors have x along a and y in the plane of a and b, and a Born tensor is that of the atom at its site's listed position, with a row for each direction of the field. An element's sites are numbered in the structure's order.", "The remaining notes are on the crystal's structure and ground state.", "The gap in r²SCAN is typically 20 to 30% too narrow, by our tests."], "caution": "Some of these results are doubtful; see the notes after them.", "structure": {"cell": {"a": 7.049, "c": 6.962}, "sites": [["Sr", "3a", 0.3934, 0, "1/3"], ["B", "3a", 0.8988, 0, "1/3"], ["As", "3b", 0.4105, 0, "5/6"], ["O", "3b", 0.9686, 0, "5/6"], ["O", "6c", 0.1452, 0.6, 0.3283], ["O", "6c", 0.1529, 0.337, 0.0235]], "relaxed_in": "r²SCAN", "starting_structure": "a guess, made by putting other elements into another crystal's structure, and relaxing or resizing it with learned potentials"}, "values": {"electronic_permittivity": 2.83, "refractive_index": 1.68, "principal_refractive_indices": [1.672, 1.672, 1.701], "birefringence": 0.029, "reflectance_below_the_gap": 0.065, "electronic_polarisability_Å3_per_formula_unit": 9.03, "electronic_permittivity_tensor": [[2.8, 0, 0], [0, 2.8, 0], [0, 0, 2.89]], "born_charges_e": [{"site": "Sr", "mean": 2.6, "tensor": [[2.43, 0, 0], [0, 2.77, 0.03], [0, 0.33, 2.61]]}, {"site": "B", "mean": 2.58, "tensor": [[2.33, 0, 0], [0, 2.67, -0.29], [0, -0.43, 2.72]]}, {"site": "As", "mean": 3.41, "tensor": [[3.67, 0, 0], [0, 3.02, -0.07], [0, 0.12, 3.53]]}, {"site": "O1", "mean": -1.79, "tensor": [[-1.38, 0, 0], [0, -1.54, -0.62], [0, -0.66, -2.45]]}, {"site": "O2", "mean": -1.63, "tensor": [[-1.17, -0.12, -0.14], [-0.21, -2.03, -0.38], [-0.1, -0.26, -1.68]]}, {"site": "O3", "mean": -1.77, "tensor": [[-1.79, 0.66, 0.45], [0.46, -2.0, -0.21], [0.48, -0.36, -1.52]]}]}, "ground_state": {"method": "r²SCAN", "program": "dft", "energy_above_hull_meV_per_atom": 0, "magnetic_order": "none"}, "notes_on_the_results": {"notes": ["The field's k-mesh was a little too coarse. So the response is corrected by two thirds of the change that r²SCAN shows from that mesh to a converged one, since HSE06's electronic permittivity changed by about that share in our tests. Uncorrected, its mean is 2.82.", "The structure's stability wasn't tested in HSE06. In r²SCAN a vibration at Γ is imaginary, at 73i cm⁻¹."]}, "run_times": {"this_property": ["HSE06 single point (24 atoms, 9 k-points): 36 s on 16 vCPUs (AMD EPYC).", "HSE06 DFPT permittivity and Born charges with their ground state (24 atoms, 9 k-points): 4.5 min on 16 vCPUs (Intel Xeon).", "r²SCAN DFPT permittivity and Born charges with their ground state (24 atoms, 9 k-points): 57 s on 4 vCPUs (AMD EPYC).", "r²SCAN DFPT permittivity and Born charges with their ground state (24 atoms, 48 k-points, 48-point k-mesh for the field's response in a reduced basis): 2.7 min on 16 vCPUs (Intel Xeon).", "Together these used 2.2 vCPU-hours."]}}